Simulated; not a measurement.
{"formula": "CrSnSe3", "space_group": "R-3", "property": "relaxed structure and formation energy", "method": {"name": "r²SCAN", "program": "dft", "known_error": "On magnetic metals in our tests, it missed measured formation enthalpies by 0.08 eV per atom and volumes by 2% on average. Its competing phases and elements may have used any of our builds. Put on one zero, their energies agreed within 0.13 meV per atom in nine of ten, but about one magnetic run in fifty ended in another state."}, "notes": ["A learned potential took the relaxation's first steps, and DFT finished it. No distortion of lower symmetry was looked for, except any that an order of spins or orbitals brings, so the crystal may be unstable against one.", "The values with spin–orbit coupling rest on a further run, with no atom moved and the spins started along c. All the others leave it out.", "The hull is built from a list of measured and predicted phases of these elements, in the same method. Most of those were relaxed by a learned potential and then loosely by DFT, which in a few left the potential's cell as it was.", "In our tests the cohesive energies of 22 transition metals missed by 0.4 eV per atom on average, and a compound carries its elements' errors in proportion.", "The states at the Fermi level are averaged over about 0.1 eV.", "The formation energy is relative to antiferromagnetic bcc Cr, grey Sn and trigonal Se.", "Our list of phases has no other structure of this formula, so none was compared.", "Without a U, r²SCAN can turn an insulating sulfide or selenide with moments into a metal, as r²SCAN did GaV₄S₈ in our tests, though most such metals had no gap in HSE06 either.", "r²SCAN can give a metal moments that are too large, or that the real one lacks, and can choose the wrong order."], "values": {"formation_energy_eV_per_atom": -0.549, "energy_above_hull_meV_per_atom": 87, "cohesive_energy_eV_per_atom": 3.41, "band_gap_eV": 0.0, "states_at_fermi_level_per_eV_per_atom": 0.39, "unenhanced_sommerfeld_coefficient_mJ_per_K2_per_mol_of_atoms": 0.92, "density_g_per_cm3": 5.7, "volume_Å3_per_atom": 23.75, "magnetic_order": "ferromagnetic", "kind_of_order_is_decided_in_this_method": true, "net_moment_μB_per_formula_unit": 2.45, "formation_energy_with_spin_orbit_eV_per_atom": -0.545, "band_gap_with_spin_orbit_eV": 0.0, "states_at_fermi_level_with_spin_orbit_per_eV_per_atom": 0.39, "dimensions_of_bonding": 3, "is_polar": false, "nearest_neighbours_Å": {"Cr–Se": 2.53, "Sn–Se": 2.76}, "neighbours": {"Cr": "6 Se (3 at 2.53 and 3 at 2.54 Å) [CrSe₆ octahedron, angles 81 to 97°]", "Sn": "6 Se (3 at 2.76 and 3 at 2.97 Å) [SnSe₆ octahedron, angles 71 to 104°]", "Se": "2 Cr at 2.53 and 2.54 Å and 2 Sn at 2.76 and 2.97 Å"}, "shortest_distances_of_other_pairs_Å": {"Cr–Sn": 3.77, "Cr–Cr": 3.86, "Sn–Sn": 3.99}, "lowest_mixture_of_other_formulas": [{"formula": "Cr2Se3", "space_group": "R-3", "share_of_atoms": 0.5, "formation_energy_eV_per_atom": -0.834, "structure_is_from": "the Materials Project"}, {"formula": "SnSe2", "space_group": "P-3m1", "share_of_atoms": 0.3, "formation_energy_eV_per_atom": -0.426, "structure_is_from": "the Materials Project"}, {"formula": "SnSe", "space_group": "Pnma", "share_of_atoms": 0.2, "formation_energy_eV_per_atom": -0.455, "structure_is_from": "the Materials Project"}], "energy_above_that_mixture_meV_per_atom": 87}, "structure": {"cell": {"a": 6.661, "c": 18.547}, "sites": [["Cr", "6c", 0, 0, 0.1591], ["Sn", "6c", 0, 0, 0.3623], ["Se", "18f", 0.0177, 0.386, 0.4232]], "relaxed_in": "r²SCAN", "before_relaxation": {"source": "a calculated one from the Alexandria database", "space_group": "R-3", "cell": {"a": 6.674, "c": 18.764}, "sites": [["Cr", "6c", 0, 0, 0.1586], ["Sn", "6c", 0, 0, 0.3629], ["Se", "18f", 0.0174, 0.3914, 0.4245]]}}, "notes_on_the_results": {"notes": ["Through its 6 Se, Cr shares a face with 1 Sn, edges with 3 Cr, and corners with 9 Sn. Through its 6 Se, Sn shares a face with 1 Cr, edges with 3 Sn, and corners with 9 Cr."]}, "run_times": {"relaxation_and_ground_state": ["The learned potential PET-OMat, first guess at the structure, which DFT may not use (10 atoms): 7 s on 4 vCPUs (Intel Xeon).", "r²SCAN single point, 2 runs (10 atoms): 11 s (50 k-points, spin-polarised) and 12 s (6×6×6 k-mesh, light settings) on 4 vCPUs (AMD EPYC).", "r²SCAN single point, 14 runs (spin-polarised): from 8 s (10 atoms, 6×6×6 k-mesh, light settings) to 54 s (40 atoms, 128 k-points) on 16 vCPUs (AMD EPYC), summing to 4.6 min.", "r²SCAN relaxation, 3 runs (spin-polarised): from 21 s (10 atoms, 196 k-points, 6 steps) to 49 s (40 atoms, 49 k-points, 6 steps) on 16 vCPUs (AMD EPYC), summing to 99 s.", "r²SCAN single point with band energies (10 atoms, 8×8×8 k-mesh, bands at 172 k-points, spin-polarised): 31 s on 16 vCPUs (AMD EPYC).", "r²SCAN single point with density of states (10 atoms, 98 k-points, 784-point k-mesh for the density of states, spin-polarised): 16 s on 16 vCPUs (AMD EPYC).", "r²SCAN+SOC single point with density of states (10 atoms, 98 k-points, 784-point k-mesh for the density of states): 53 s on 16 vCPUs (AMD EPYC).", "Together these used 2.1 vCPU-hours."]}}